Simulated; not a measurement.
{"formula": "Y2Pd3AgGa4", "space_group": "P-4m2", "property": "orbital make-up of the electronic states", "method": {"name": "r²SCAN, with Löwdin's projections of the states", "program": "our DFT code", "known_error": "In our tests on 61 crystals, our DFT code and VASP agreed within 0.05 eV on a centre and 1 point on a share nine times in ten, but another choice of orbitals often changes a share by 10 to 60% of itself, and typically moves a centre by 0.1 eV, or by 0.3 for an early metal's d and 0.7 for a metal's p."}, "notes": ["Our DFT code projects the states on free atoms' orbitals, made orthogonal by Löwdin's method, and our own script averages over energy, so counts and shares are approximate.", "A shell's centre is the mean energy of the middle 80% of its filled states, over all its element's atoms, and its marks are the means around their 10% and 90% points. Its count includes its share of the bonds, so a formally empty shell has one too.", "Energies are from the Fermi level, and states are counted down to −12 eV, or −17 for Y 4d, Ga 4s and Ga 4p. A shell may have gaps between its marks, so its centre is a mean and needn't be a level. Weight in a distant band can pull a mark far out, and the centre too.", "Densities of states are of both spins, and are converged to about 5%, except beside narrow peaks and in dips. Those at the Fermi level are averaged over about 0.1 eV, so beside a steep edge they take in its tail.", "The rest of the states lies in shells that aren't named, such as most elements' outer s, or in no orbital, as between the atoms. Most metals' empty p shells aren't projected on, so their neighbours' counts and shares take in part of that weight.", "The d shell of Y is wide enough to take in part of the neighbours' states, so its weight in the filled states and at the Fermi level can be too high."], "values": {"filled_shells": {"Y 4d": {"electrons_per_atom": 1.9, "centre_eV": -2.3, "lower_mark_eV": -6.6, "upper_mark_eV": -0.2}, "Pd 4d": {"electrons_per_atom": 9.3, "centre_eV": -3.53, "lower_mark_eV": -5.0, "upper_mark_eV": -2.1}, "Ag 4d": {"electrons_per_atom": 9.7, "centre_eV": -5.4, "lower_mark_eV": -6.3, "upper_mark_eV": -3.9}, "Ga 4s": {"electrons_per_atom": 1.2, "centre_eV": -6.75, "lower_mark_eV": -8.8, "upper_mark_eV": -1.8}, "Ga 4p": {"electrons_per_atom": 2.3, "centre_eV": -2.88, "lower_mark_eV": -6.4, "upper_mark_eV": -0.4}}, "states_at_the_fermi_level_per_eV_per_atom": 0.53, "mean_states_per_eV_per_atom_in_ranges_from_the_fermi_level": {"−1.5 to 0 eV": 0.5, "−0.3 to 0 eV": 0.59, "0 to 0.3 eV": 0.5, "0 to 1.5 eV": 0.42}, "shares_at_the_fermi_level_percent": {"Ga 4p": 42, "Y 4d": 33, "Pd 4d": 14, "Ga 4s": 3, "Ag 4d": 2, "the rest": 7}, "states_at_the_fermi_level_per_eV_per_atom_of_its_element": {"Y 4d": 0.87, "Pd 4d": 0.24, "Ag 4d": 0.096, "Ga 4s": 0.038, "Ga 4p": 0.55}}, "structure": {"cell": {"a": 4.164, "c": 10.75}, "sites": [["Y", "2g", 0, 0.5, 0.2617], ["Pd", "1a", 0, 0, 0], ["Pd", "2g", 0, 0.5, 0.6343], ["Ag", "1b", 0.5, 0.5, 0], ["Ga", "1c", 0.5, 0.5, 0.5], ["Ga", "1d", 0, 0, 0.5], ["Ga", "2g", 0, 0.5, 0.8611]], "relaxed_in": "r²SCAN", "starting_structure": "a calculated one from the Alexandria database"}, "ground_state": {"method": "r²SCAN", "program": "our DFT code", "energy_above_hull_meV_per_atom": 50, "magnetic_order": "none"}, "notes_on_the_results": {"notes": ["Within 1.5 eV of the Fermi level the density of states, per eV and atom and averaged over about 0.1 eV, is highest (0.63) at −0.30 eV. Within 1.5 eV of the Fermi level it is lowest (0.33) at +1.20 eV."]}, "run_times": {"this_property": ["Our DFT code, r²SCAN single point with density of states (10 atoms, 324 k-points, 1,536-point k-mesh for the density of states): 34 s on 16 vCPUs (AMD EPYC)."]}}